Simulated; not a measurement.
{"formula": "Cs2CeSe2I2", "space_group": "I4/mmm", "property": "refractive index and optical absorption", "method": {"name": "r²SCAN+rVV10 by independent particles, moved to HSE06's gap, without excitons, local fields, phonons or spin–orbit coupling", "program": "dft", "known_error": "In our tests on 54 crystals with direct gaps over 1.2 eV, it missed the refractive index measured below the gap by 3% on average, while Abbe numbers were about a quarter too high, and absorption near the edge was often only half the measured."}, "notes": ["The onsets share the error of HSE06's gap. In our three tests on gaps that end in an empty f level, HSE06 without spin–orbit coupling lay 0 to 1.1 eV above the measured optical gap.", "Coordinates of k are in the reciprocal axes of the conventional cell.", "The remaining notes are on the crystal's structure and ground state.", "r²SCAN leaves the 4f electron of trivalent Ce at the Fermi level, which can make an insulator a metal. A partly filled 4f shell has several states in r²SCAN, and a calculation can end in one that is up to 0.1 eV per atom above the lowest.", "The ground state's two gaps alone don't show whether spin–orbit coupling has inverted the bands.", "With spin–orbit coupling a gap in r²SCAN+rVV10 is usually too narrow, unless the bands are inverted, so it needn't be nearer the real one than the gap without."], "caution": "Some of these results are doubtful; see the notes after them.", "structure": {"cell": {"a": 5.563, "c": 19.047}, "sites": [["Cs", "4e", 0, 0, 0.3677], ["Ce", "2a", 0, 0, 0], ["Se", "4c", 0, 0.5, 0], ["I", "4e", 0, 0, 0.1654]], "relaxed_in": "r²SCAN+rVV10", "starting_structure": "a calculated one from the Alexandria database"}, "values": {"refractive_index_at_long_wavelengths": 2.35, "electronic_permittivity": 5.52, "refractive_index_at_589_nm": 3.28, "refractive_index_at_589_nm_by_polarisation": {"across c": 3.52, "along c": 2.75}, "birefringence_at_long_wavelengths": 0.457, "birefringence_at_589_nm": 0.772, "abbe_number": null, "onset_of_direct_absorption_at_1_per_μm_eV": 1.09, "onset_above_band_gap_eV": 0.15, "onset_of_direct_absorption_at_10_per_μm_eV": 2.1, "direct_absorption_at_589_nm_per_μm": 10, "efficiency_of_an_ideal_solar_cell_0.5_μm_thick_by_direct_absorption_percent": 27.1}, "ground_state": {"method": "r²SCAN+rVV10", "program": "dft", "energy_above_hull_meV_per_atom": 106, "magnetic_order": "none"}, "notes_on_the_results": {"notes": ["Every transition is moved up by 0.60 eV, which makes the least direct gap 0.94 eV, as in HSE06. That is also its band gap.", "The transition across r²SCAN+rVV10's least direct gap, at the zone-boundary point k = (0.5, 0.5, 0), is forbidden or nearly so: its Kane energy 2|p|²/m is under 0.01 eV. No transition at that point up to 3.0 eV higher has a mean Kane energy of 1 eV.", "Some polarisation reaches 1 per μm at 1.09 eV, and at 2.09 eV all of them do, a spread of 1.00 eV. By axis, it is first reached at 1.09 eV across c and 2.09 eV along c.", "Up to 8 eV, the mean ε₂, smoothed by 0.1 eV, has 6 peaks, of which the lowest in energy and the most prominent are 2.6 at 1.2 eV, 4.4 at 2.2 eV, 3.6 at 2.9 eV and 4.2 at 4.5 eV.", "Light of 589 nm lies above the direct gap, so the index there is the real part of a complex one, which we haven't tested and which can change fast with the wavelength. The mean index doesn't rise from 656 nm to 486, where it is 2.44 and 1.99, so it has no Abbe number.", "Sunlight (AM1.5G) offers 51.3 mA/cm² above the band gap of 0.94 eV, of which a film 500 nm thick on a mirror, with no reflection at its front, absorbs 45.0. With only the radiative loss of a perfect absorber with that gap, a film's efficiency would be 27.1%. That is as uncertain as the absorption near the edge.", "The shift exceeds the gap that it corrects, so the strength of the absorption near the edge is uncertain. If p, d or f levels of I form a band edge, spin–orbit coupling mixes them, which can brighten a weak or forbidden transition, though not one that parity forbids, and can shrink the spread between polarisations. r²SCAN+rVV10 misplaces the f levels of Ce, so the transitions from or to them are unreliable.", "Spin–orbit coupling, which is left out, narrows the least direct gap by 0.19 eV, and may move the onsets by as much.", "The remaining notes are on the crystal's structure and ground state.", "In r²SCAN+rVV10, a gap as narrow as this crystal's is often half the real one, or less.", "Its Ce comes out tetravalent, with no moment, which is doubtful in a compound without N, O, F or Cl: in our tests Ce was trivalent in all 30 such compounds that had a gap and a measured structure, though most of their formulas ask for that. So the real crystal, if it exists, may have moments on Ce, and then a narrower gap or none, whatever the method's usual error."]}, "run_times": {"this_property": ["HSE06 single point with band energies (7 atoms, 75 k-points, bands at 4 k-points): 95 s on 16 vCPUs (Intel Xeon).", "HSE06 single point (7 atoms, 75 k-points): 44 s on 16 vCPUs (Intel Xeon).", "r²SCAN+rVV10 single point with independent-particle optics (7 atoms, 147 k-points, 110 bands, k·p interpolation between the k-points): 71 s on 4 vCPUs (Intel Xeon).", "r²SCAN+rVV10 single point with independent-particle optics (7 atoms, 147 k-points, 1 k-point for the optics, 23 empty bands): 59 s on 4 vCPUs (Intel Xeon).", "Together these used 46 vCPU-minutes."]}}